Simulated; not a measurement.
{"formula": "Ca2FeReO6", "space_group": "P2_1/c", "property": "infrared spectrum", "method": {"name": "PBEsol+U (U = 3.5 eV on Fe and 2.5 eV on Re), from the harmonic vibrations at Γ and the Born charges", "program": "dft", "known_error": "In our tests of r²SCAN on 200 measured infrared and Raman lines of 41 crystals, half of the frequencies were within 1.6% and nine in ten within 7%, soft ones worst, but no intensity was compared with a measurement; none of those tests was on a magnet or was in PBEsol+U."}, "notes": ["By symmetry, the optical modes are 12Ag + 12Bg, seen in Raman spectra alone; and 17Au + 16Bu, seen in infrared spectra alone.", "Only a few kinds of bond are examined in naming a mode's motion, so it may also stretch others.", "The lines are at their harmonic, transverse frequencies. Stability away from Γ wasn't calculated. Intensities are areas, averaged over directions and for a mole of the formula as it's written. A relative one has the largest as 100, and is null where symmetry forbids the line. Brackets give the direction of the field that is absorbed. Only the main shares of the kinetic energy are given.", "The values leave out spin–orbit coupling.", "The remaining notes are on the crystal's structure and ground state.", "The magnetic orders were compared without spin–orbit coupling, which is strong on Re, and can change which is lowest.", "r²SCAN+U can choose the wrong magnetic order, or give one to a crystal that really has none."], "caution": "Some of these results are doubtful; see the notes after them.", "values": {"infrared_active_lines": 33, "strongest_line_cm-1": 590, "its_intensity_km_per_mol": 1483, "total_intensity_km_per_mol": 10991, "highest_polar_longitudinal_frequency_cm-1": 678, "lines": [{"frequency_cm-1": 91, "symmetry": "Au (∥ b)", "relative_intensity": 0, "raman_active": false, "kinetic_energy": "Re 61%, O 20%"}, {"frequency_cm-1": 108, "symmetry": "Bu (⊥ b)", "relative_intensity": 2, "raman_active": false, "kinetic_energy": "Re 69%, O 17%"}, {"frequency_cm-1": 123, "symmetry": "Au (∥ b)", "relative_intensity": 0, "raman_active": false, "kinetic_energy": "Re 48%, Fe 26%, Ca 16%"}, {"frequency_cm-1": 129, "symmetry": "Au (∥ b)", "relative_intensity": 0, "raman_active": false, "kinetic_energy": "Ca 61%, Re 18%"}, {"frequency_cm-1": 144, "symmetry": "Bu (⊥ b)", "relative_intensity": 2, "raman_active": false, "kinetic_energy": "Fe 58%, Ca 31%"}, {"frequency_cm-1": 149, "symmetry": "Bg", "relative_intensity": null, "raman_active": true, "kinetic_energy": "Ca 64%, O 36%"}, {"frequency_cm-1": 152, "symmetry": "Au (∥ b)", "relative_intensity": 2, "raman_active": false, "kinetic_energy": "Fe 60%, Ca 25%"}, {"frequency_cm-1": 155, "symmetry": "Ag", "relative_intensity": null, "raman_active": true, "kinetic_energy": "O 67%, Ca 33%"}, {"frequency_cm-1": 165, "symmetry": "Ag", "relative_intensity": null, "raman_active": true, "kinetic_energy": "Ca 77%, O 23%"}, {"frequency_cm-1": 171, "symmetry": "Bu (⊥ b)", "relative_intensity": 23, "raman_active": false, "kinetic_energy": "Ca 70%, O 16%"}, {"frequency_cm-1": 183, "symmetry": "Ag", "relative_intensity": null, "raman_active": true, "kinetic_energy": "Ca 86%"}, {"frequency_cm-1": 190, "symmetry": "Bg", "relative_intensity": null, "raman_active": true, "kinetic_energy": "O 58%, Ca 42%"}, {"frequency_cm-1": 193, "symmetry": "Bu (⊥ b)", "relative_intensity": 34, "raman_active": false, "kinetic_energy": "Fe 54%, O 22%, Ca 16%"}, {"frequency_cm-1": 198, "symmetry": "Bu (⊥ b)", "relative_intensity": 9, "raman_active": false, "kinetic_energy": "Ca 53%, Fe 27%"}, {"frequency_cm-1": 203, "symmetry": "Au (∥ b)", "relative_intensity": 21, "raman_active": false, "kinetic_energy": "Fe 61%, O 25%"}, {"frequency_cm-1": 204, "symmetry": "Bg", "relative_intensity": null, "raman_active": true, "kinetic_energy": "O 56%, Ca 44%"}, {"frequency_cm-1": 206, "symmetry": "Au (∥ b)", "relative_intensity": 0, "raman_active": false, "kinetic_energy": "Ca 48%, Fe 25%, O 19%"}, {"frequency_cm-1": 212, "symmetry": "Bg", "relative_intensity": null, "raman_active": true, "kinetic_energy": "O 68%, Ca 32%"}, {"frequency_cm-1": 221, "symmetry": "Au (∥ b)", "relative_intensity": 9, "raman_active": false, "kinetic_energy": "O 59%, Ca 26%"}, {"frequency_cm-1": 231, "symmetry": "Bu (⊥ b)", "relative_intensity": 39, "raman_active": false, "kinetic_energy": "Fe 68%, O 19%"}, {"frequency_cm-1": 235, "symmetry": "Ag", "relative_intensity": null, "raman_active": true, "kinetic_energy": "O 56%, Ca 44%"}, {"frequency_cm-1": 239, "symmetry": "Bu (⊥ b)", "relative_intensity": 8, "raman_active": false, "kinetic_energy": "Fe 34%, Ca 27%, O 24%"}, {"frequency_cm-1": 240, "symmetry": "Au (∥ b)", "relative_intensity": 0, "raman_active": false, "kinetic_energy": "Fe 69%, O 17%"}, {"frequency_cm-1": 243, "symmetry": "Bg", "relative_intensity": null, "raman_active": true, "kinetic_energy": "Ca 76%, O 24%"}, {"frequency_cm-1": 243, "symmetry": "Au (∥ b)", "relative_intensity": 4, "raman_active": false, "kinetic_energy": "O 50%, Ca 40%"}, {"frequency_cm-1": 254, "symmetry": "Ag", "relative_intensity": null, "raman_active": true, "kinetic_energy": "O 64%, Ca 36%"}, {"frequency_cm-1": 262, "symmetry": "Bu (⊥ b)", "relative_intensity": 21, "raman_active": false, "kinetic_energy": "O 76%, Re 18%"}, {"frequency_cm-1": 279, "symmetry": "Bg", "relative_intensity": null, "raman_active": true, "kinetic_energy": "O 68%, Ca 32%"}, {"frequency_cm-1": 300, "symmetry": "Ag", "relative_intensity": null, "raman_active": true, "kinetic_energy": "O 83%, Ca 17%"}, {"frequency_cm-1": 303, "symmetry": "Au (∥ b)", "relative_intensity": 15, "raman_active": false, "kinetic_energy": "O 51%, Ca 28%"}, {"frequency_cm-1": 307, "symmetry": "Bu (⊥ b)", "relative_intensity": 6, "raman_active": false, "kinetic_energy": "O 61%, Re 19%, Ca 18%"}, {"frequency_cm-1": 313, "symmetry": "Au (∥ b)", "relative_intensity": 27, "raman_active": false, "kinetic_energy": "O 84%"}, {"frequency_cm-1": 317, "symmetry": "Bu (⊥ b)", "relative_intensity": 32, "raman_active": false, "kinetic_energy": "O 84%"}, {"frequency_cm-1": 335, "symmetry": "Au (∥ b)", "relative_intensity": 48, "raman_active": false, "kinetic_energy": "O 74%, Re 19%"}, {"frequency_cm-1": 340, "symmetry": "Bu (⊥ b)", "relative_intensity": 23, "raman_active": false, "kinetic_energy": "O 67%, Re 16%"}, {"frequency_cm-1": 369, "symmetry": "Ag", "relative_intensity": null, "raman_active": true, "kinetic_energy": "O 96%"}, {"frequency_cm-1": 386, "symmetry": "Bu (⊥ b)", "relative_intensity": 77, "raman_active": false, "kinetic_energy": "O 78%"}, {"frequency_cm-1": 397, "symmetry": "Bg", "relative_intensity": null, "raman_active": true, "kinetic_energy": "O 94%"}, {"frequency_cm-1": 404, "symmetry": "Ag", "relative_intensity": null, "raman_active": true, "kinetic_energy": "O 99%"}, {"frequency_cm-1": 410, "symmetry": "Au (∥ b)", "relative_intensity": 10, "raman_active": false, "kinetic_energy": "O 88%"}, {"frequency_cm-1": 420, "symmetry": "Bg", "relative_intensity": null, "raman_active": true, "kinetic_energy": "O 98%"}, {"frequency_cm-1": 421, "symmetry": "Ag", "relative_intensity": null, "raman_active": true, "kinetic_energy": "O 100%"}, {"frequency_cm-1": 421, "symmetry": "Bu (⊥ b)", "relative_intensity": 0, "raman_active": false, "kinetic_energy": "O 89%"}, {"frequency_cm-1": 439, "symmetry": "Au (∥ b)", "relative_intensity": 7, "raman_active": false, "kinetic_energy": "O 85%"}, {"frequency_cm-1": 450, "symmetry": "Bg", "relative_intensity": null, "raman_active": true, "kinetic_energy": "O 99%"}, {"frequency_cm-1": 573, "symmetry": "Ag", "relative_intensity": null, "raman_active": true, "kinetic_energy": "O 100%", "motion": "stretches Re–O"}, {"frequency_cm-1": 577, "symmetry": "Bu (⊥ b)", "relative_intensity": 68, "raman_active": false, "kinetic_energy": "O 94%", "motion": "stretches Re–O"}, {"frequency_cm-1": 578, "symmetry": "Au (∥ b)", "relative_intensity": 57, "raman_active": false, "kinetic_energy": "O 94%", "motion": "stretches Re–O"}, {"frequency_cm-1": 584, "symmetry": "Ag", "relative_intensity": null, "raman_active": true, "kinetic_energy": "O 100%", "motion": "stretches Re–O"}, {"frequency_cm-1": 588, "symmetry": "Bg", "relative_intensity": null, "raman_active": true, "kinetic_energy": "O 100%", "motion": "stretches Re–O"}, {"frequency_cm-1": 590, "symmetry": "Bu (⊥ b)", "relative_intensity": 100, "raman_active": false, "kinetic_energy": "O 95%", "motion": "stretches Re–O"}, {"frequency_cm-1": 592, "symmetry": "Au (∥ b)", "relative_intensity": 0, "raman_active": false, "kinetic_energy": "O 93%", "motion": "stretches Re–O"}, {"frequency_cm-1": 610, "symmetry": "Bu (⊥ b)", "relative_intensity": 35, "raman_active": false, "kinetic_energy": "O 93%", "motion": "stretches Re–O"}, {"frequency_cm-1": 619, "symmetry": "Au (∥ b)", "relative_intensity": 60, "raman_active": false, "kinetic_energy": "O 92%", "motion": "stretches Re–O"}, {"frequency_cm-1": 664, "symmetry": "Bg", "relative_intensity": null, "raman_active": true, "kinetic_energy": "O 100%", "motion": "stretches Re–O"}, {"frequency_cm-1": 688, "symmetry": "Bg", "relative_intensity": null, "raman_active": true, "kinetic_energy": "O 99%", "motion": "stretches Re–O"}, {"frequency_cm-1": 751, "symmetry": "Ag", "relative_intensity": null, "raman_active": true, "kinetic_energy": "O 100%", "motion": "stretches Re–O"}]}, "structure": {"cell": {"a": 5.416, "b": 5.641, "c": 9.308, "beta": 124.95}, "sites": [["Ca", "4e", 0.2325, 0.0593, 0.7465], ["Fe", "2a", 0, 0, 0], ["Re", "2d", 0.5, 0, 0.5], ["O", "4e", 0.1619, 0.1896, 0.4518], ["O", "4e", 0.2736, 0.7215, 0.4515], ["O", "4e", 0.3489, 0.0298, 0.2543]], "relaxed_in": "r²SCAN+U (U = 2.5 eV on Fe)", "starting_structure": "a calculated one from the Materials Project"}, "ground_state": {"method": "r²SCAN+U", "program": "dft", "energy_above_hull_meV_per_atom": 0, "magnetic_order": "ferrimagnetic"}, "notes_on_the_results": {"notes": ["In r²SCAN+U the gap is under 0.3 eV, so the crystal was relaxed again in PBEsol+U, with a U of 3.5 eV on Fe and 2.5 eV on Re. These results are for that crystal, and the structure that is given is the one from which it began. The new cell is 1.1% smaller, and its gap on the k-mesh is 0.38 eV.", "The Born charges, as means over directions and each element's atoms, are 2.54 for Ca, 2.59 for Fe, 7.48 for Re and −2.52 for O. A line's dipole needn't follow from the mean Born charges, since their principal values run from 1.75 to 3.66 for Fe and from −4.57 to −1.51 for O.", "The remaining notes are on the crystal's structure and ground state.", "The crystal has moments on Re, which has no U, and in our tests on such compounds so narrow a gap in r²SCAN+U was typically a seventh of HSE06's."]}, "run_times": {"this_property": ["PBEsol+U single point, 4 runs (20 atoms, spin-polarised): from 14 s (24 k-points, light settings) to 55 s (36 k-points) on 4 vCPUs (Intel Xeon), summing to 1.8 min.", "PBEsol+U single point, 2 runs (20 atoms, spin-polarised): 24 s (192 k-points) and 28 s (168 k-points) on 16 vCPUs (Intel Xeon).", "PBEsol+U search for the lowest filling of the orbitals, 2 runs (20 atoms, 12 k-points, spin-polarised, light settings): 17 s to 1.8 min each on 4 vCPUs (Intel Xeon).", "PBEsol+U relaxation (20 atoms, 90 k-points, spin-polarised, 8 steps): 28 s on 16 vCPUs (Intel Xeon).", "PBEsol+U single point with band energies, 3 runs (20 atoms, 168 k-points, spin-polarised): from 17 s (bands at 34 k-points) to 52 s (bands at 66 k-points) on 16 vCPUs (Intel Xeon), summing to 1.8 min.", "PBEsol+U DFPT Γ-point phonons, permittivity and Born charges with their ground state (20 atoms, 168 k-points, further k-points of its own for the field's response, spin-polarised): 23 min on 16 vCPUs (Intel Xeon).", "Together these used 7.2 vCPU-hours."]}}